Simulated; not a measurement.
{"film": "amorphous In–Ga–Zn oxide (In:Ga:Zn = 1:3:6)", "defect": "an oxygen vacancy", "method": "Plane-wave PAW DFT in VASP 6.6.1, with the potentials In_d, Ga_d_GW, Zn, O and H, at 450 eV, in a periodic amorphous cell of about 72 metal atoms, made self-consistent at the one k-point (¼, ¼, ¼). Each run begins with a rough one in PBEsol, which in a charged cell gives a BRMIX warning, as it starts from neutral atoms. Every run is a single point at a structure that r²SCAN relaxed in our DFT code, in a cell that a learned potential had quenched. A defect's structure is a minimum from a search about one site. It needn't be the lowest there, nor its charge the stable one. The cell has one defect for about 100 O, and a uniform background cancels any charge. Its O are matched to the perfect film's by the least movement, which also names any vacant site, and a distance from the defect is from the nearest of that site and its H. r²SCAN and LAK are meta-GGAs, and HSE06 is a screened hybrid. A quadrupole coupling, as NMR sees it, is C_Q = eQV_zz/h, where V_zz is the largest principal value in size of the electric field gradient at the nucleus, with the atoms at rest and no spin. η is that tensor's asymmetry, from 0 to 1, and near 1 the sign of C_Q means little. Q is 2.85783 for ²H, −25.58 for ¹⁷O, 772 for ¹¹⁵In, 107 for ⁷¹Ga and 122 for ⁶⁷Zn, in mb (Pyykkö, Mol. Phys. 116, 1328, 2018), the last good to 8%. The cores are frozen, so their polarisation is left out. The atoms described are any H, any hydroxyl's O, the nearest metal to any H on metal and, where electrons are trapped, the nearby metal or pair of metals whose spheres gain most s electrons in r²SCAN. Beside an H, those must also match the metals that hold the electrons in our DFT code. If that leaves no O or no metal, the most changed one is added, which is that within 4 Å whose 1s level the defect moves most, up or down. In, Ga and Zn count as bonded to O within 2.65, 2.35 and 2.5 Å, and to H within 2.45, 2.2 and 2.25, and H to O within 1.3.", "film's_making": "The film is modelled by 8 cubic, periodic and stoichiometric cells of 154 atoms, with no surface and no hydrogen of their own. A learned potential cooled each from a melt, at 10 K/ps from 1,900 to 700 K, at no pressure. r²SCAN relaxed the cells to zero pressure, though a cube keeps a shear stress of about 1 GPa, and aged them: it put a vacancy (neutral, and +2) or a proton at each O, or a hydride beside each metal atom, relaxed, undid that and relaxed again, and kept any form that was over 0.04 eV lower with no O–O or metal–metal bond. A wider search can still find lower ones. A sputtered or ALD film isn't made so, and its structure may differ.", "known_errors": "Against PySCF's r²SCAN with all electrons in 11 small molecules, the gradients at In, Ga and Zn were on average 10 to 12% too small with the usual potentials, and 2 to 4% with semicore ones, which free the next s and p shells. With either they were about 4% too small at O, and 3% too large at H. In four cells of amorphous InGaZnO₄, semicore potentials raised In's by 10%, Ga's by 9% and Zn's by 4%. No value here is corrected for that. In five defects' cells with the usual potentials, a cutoff of 600 eV or four k-points moved an element's in r²SCAN by under 1% on average. No larger cell was tried, and no second code has repeated a film.", "lab_check": "Against seven measured couplings of Zn, Ga and O in crystalline oxides and hydroxides, r²SCAN's median miss was 20%, which misses our bar of 15%, LAK's 20% and HSE06's 18%. r²SCAN's were 20 to 26% too small at three Ga, 43% at the one Zn, and up to 17% too large at three O. With semicore potentials, which we tried afterwards, its median miss was 18%. We found none at In or H, or in a film.", "series": "Quadrupole couplings: oxygen vacancies in amorphous In–Ga–Zn oxide (In:Ga:Zn = 1:3:6)", "cell": {"name": "cell 8, site 78", "atoms_with_no_defect": "In7 Ga21 Zn42 O84", "side_Å": 12.48, "film's_density_g/cm³": 5.44}, "charge": "0", "metals_about_the_vacant_site_in_the_perfect_film": "GaZn3", "atoms_within_4_Å_of_the_defect_or_described_below,_by_their_numbers_in_this_cell,_xyz_in_Å": "the vacant site: 0.00 0.00 0.00; Ga 13: 1.13 0.16 -1.13; Zn 58: 0.30 1.27 0.98; Zn 68: -1.96 -0.10 0.67; Zn 35: 0.09 -2.34 0.28; O 71: 1.27 -1.71 -1.25; O 70: -1.67 1.63 1.46; O 83: -1.66 -1.85 1.52; O 128: 1.37 -2.01 1.70; O 87: 0.81 2.88 0.04; O 90: 0.59 0.69 -2.91; O 91: -1.67 2.01 -1.77; O 74: 1.30 1.03 2.75; O 82: 2.99 0.56 -1.06; Ga 22: 1.26 -0.81 3.09; Ga 11: -1.23 0.81 -3.21; O 76: -2.12 -0.75 -2.80; Ga 20: -0.57 3.40 -1.03; O 139: -3.54 -0.80 -0.14; O 148: -1.09 -3.57 -0.52; Ga 17: 2.97 -2.38 -1.12", "nuclei": [{"nucleus": "¹⁷O of atom 83", "is": "the most changed O within 4 Å", "neighbours_(and_how_many_O_each_metal_has)": "Ga at 1.85 Å (4 O), Zn at 1.97 Å (3 O), Zn at 2.04 Å (5 O), Zn at 2.21 Å (4 O)", "from_the_defect_Å": 2.92, "in_the_perfect_film": "Ga at 1.82 Å (4 O), Zn at 2.00 Å (5 O), Zn at 2.01 Å (4 O), Zn at 2.41 Å (5 O)", "moved_from_there_Å": 0.21, "in_the_perfect_film_in_r²SCAN": {"C_Q_MHz": 3.57, "η": 0.76}, "C_Q_MHz": {"r²SCAN": -3.22, "LAK": -3.01, "HSE06": -3.37}, "η": {"r²SCAN": 0.72, "LAK": 0.72, "HSE06": 0.71}}, {"nucleus": "⁷¹Ga of atom 13", "is": "a metal with a share of the trapped electrons", "neighbours": "O at 1.88, 1.90 and 1.94 Å; nearest metal Zn at 2.53 Å", "from_the_defect_Å": 1.61, "in_the_perfect_film": "O at 1.85, 1.85, 1.87 and 1.87 Å; nearest metal Zn at 2.91 Å", "moved_from_there_Å": 0.26, "s_electrons_gained_in_r²SCAN": 0.09, "in_the_perfect_film_in_r²SCAN": {"C_Q_MHz": 9.1, "η": 0.97}, "C_Q_MHz": {"r²SCAN": -11.2, "LAK": -12.4, "HSE06": -12.0}, "η": {"r²SCAN": 0.38, "LAK": 0.35, "HSE06": 0.37}}, {"nucleus": "⁶⁷Zn of atom 58", "is": "a metal with a share of the trapped electrons", "neighbours": "O at 1.93, 2.04 and 2.06 Å; nearest metal Ga at 2.53 Å", "from_the_defect_Å": 1.64, "in_the_perfect_film": "O at 1.92, 1.95, 1.99 and 2.03 Å; nearest metal Zn at 2.81 Å", "moved_from_there_Å": 0.41, "s_electrons_gained_in_r²SCAN": 0.06, "in_the_perfect_film_in_r²SCAN": {"C_Q_MHz": 16.0, "η": 0.63}, "C_Q_MHz": {"r²SCAN": 8.9, "LAK": 9.3, "HSE06": 9.9}, "η": {"r²SCAN": 0.78, "LAK": 0.57, "HSE06": 0.56}}], "other_atoms_within_4_Å": {"columns": "the atom (and its neighbours), its distance from the defect in Å, C_Q in MHz in the perfect film in r²SCAN, the same here in r²SCAN, LAK and HSE06, and η here in r²SCAN", "rows": ["Zn 68 (3 O, was 4 O) 2.08 -21.2 37.6 37.8 37.9 0.58", "Zn 35 (4 O, was 5 O) 2.36 -30.6 39.7 40.2 39.8 0.71", "O 71 (Ga2Zn, was Ga2Zn2) 2.47 -2.41 -3.41 -3.21 -3.50 0.93", "O 70 (InZn3) 2.75 1.32 2.83 2.60 2.95 0.62", "O 128 (Ga2Zn) 2.97 4.66 4.97 4.62 5.18 0.45", "O 87 (GaZn2) 2.99 4.21 4.93 4.54 5.15 0.62", "O 90 (Ga2Zn) 3.04 4.95 5.23 4.86 5.41 0.57", "O 91 (Ga3) 3.15 4.50 4.44 4.19 4.61 0.56", "O 74 (GaZn3) 3.21 2.39 2.70 2.56 2.78 0.54", "O 82 (GaZn2) 3.22 5.34 4.88 4.54 5.03 0.29", "Ga 22 (4 O) 3.44 6.4 8.8 8.7 9.0 0.56", "Ga 11 (4 O) 3.53 16.0 15.4 15.5 16.0 0.60", "O 76 (Ga2Zn) 3.59 4.05 3.96 3.67 4.16 0.82", "Ga 20 (4 O) 3.60 15.7 17.7 17.7 18.3 0.45", "O 139 (GaZn3) 3.64 2.57 2.37 2.21 2.49 0.79", "O 148 (Zn3) 3.77 3.48 2.35 2.12 2.49 0.42", "Ga 17 (4 O) 3.97 26.2 25.5 25.5 26.3 0.35"]}, "run_times": ["r²SCAN ground state, with core levels and field gradients, in VASP, 2 runs (153 to 154 atoms): 494 to 995 s each on 16 vCPUs (AMD EPYC).", "LAK ground state, with core levels and field gradients, in VASP (153 atoms): 604 s on 16 vCPUs (Intel Xeon).", "HSE06 ground state, with core levels and field gradients, in VASP (153 atoms): 2,256 s on 16 vCPUs (Intel Xeon)."]}